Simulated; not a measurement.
{"formula": "HgIn4As4Se", "space_group": "R3m", "property": "point defect", "of": {"defect": "As vacancy", "site": ["As", "3a", 0, 0, 0.0483]}, "method": {"name": "r²SCAN+rVV10 supercell at one k-point, searched from several starting structures in PBEsol, corrected for its size, and set against HSE06's band edges", "program": "VASP 6.6.1, with our DFT code for the band edges and the permittivity, and pydefect 0.10.1 for the correction", "known_error": "Seven anion vacancies' levels were 0.6 eV from measured ones on average; formation energies were 0.5 eV off for Schottky and Frenkel pairs, nearly all in halides, and a like calculation of neutral oxygen vacancies was 0.8 eV off; those tests had no host whose gap r²SCAN closes."}, "caution": "Some of these results are doubtful; see the notes after them.", "values": {"host_band_gap_eV": 0.3, "stable_charges": [1, 0], "further_charges_may_be_stable": true, "transition_levels": [{"charges": "+1/0", "above_valence_band_eV": 0.3, "below_conduction_band_eV": 0.0, "kind": "shallow donor"}], "formation_energy_with_fermi_level_at_valence_band_top_eV": {"+3": 1.74, "+1": 1.5, "0": 1.8}, "formation_energy_with_fermi_level_in_mid_gap_eV": 1.65, "growth_for_these_energies": {"favours_the_defect": "most", "chemical_potentials_from_elements_at_0_K_eV": {"As": 0.0}, "in_equilibrium_with": ["the phases into which the crystal would decompose, in its place", "elemental As"]}}, "structure": {"cell": {"a": 4.304, "c": 52.931}, "sites": [["Hg", "3a", 0, 0, 0], ["In", "3a", 0, 0, 0.1972], ["In", "3a", 0, 0, 0.3978], ["In", "3a", 0, 0, 0.5965], ["In", "3a", 0, 0, 0.7975], ["As", "3a", 0, 0, 0.0483], ["As", "3a", 0, 0, 0.2471], ["As", "3a", 0, 0, 0.4477], ["As", "3a", 0, 0, 0.8474], ["Se", "3a", 0, 0, 0.6458]], "relaxed_in": "r²SCAN+rVV10", "starting_structure": "a calculated one, made by putting other elements into a structure from the Materials Project or the Crystallography Open Database and relaxing it with the learned potential PET-OMat"}, "ground_state": {"method": "r²SCAN+rVV10", "program": "our DFT code", "energy_above_hull_meV_per_atom": 10, "magnetic_order": "none"}, "notes_on_the_results": {"notes": ["Charges from +3 to −3 were calculated, in a supercell of 70 atoms whose images lie 11.4 Å apart. There, at one mean-value k-point, away from Γ, VASP relaxed 24 defect structures with PBEsol, and then, with r²SCAN+rVV10, the best at each charge that the defect held. A relaxation stops, often at its first step in the second functional, once it is predicted to gain under 4 meV more in the first or 8 meV in the second, and that gain is counted. One that runs out of steps may have up to 50 meV left. The size correction (after Kumagai and Oba) uses a static permittivity of 14.5 to 15.3 by axis, from our DFT code's perturbation theory with r²SCAN. That functional gives this crystal next to no gap, so the permittivity is a rough one, from a coarse k-mesh that avoids the points of high symmetry. Of three sites it is on the one that is lowest at a charge of +3, by 0.42 and 0.51 eV in PBEsol. Its other charges were started only there, and on another site its levels may differ. Of the four sites that As has, only three were calculated.", "Aligned by the mean electrostatic potential, HSE06's valence-band top lies 0.15 eV below r²SCAN+rVV10's, and its conduction-band bottom 0.14 eV above r²SCAN+rVV10's, whose gap is 0.01 eV with the supercell's settings. Since its bands meet or nearly do, r²SCAN+rVV10's edges needn't be the same states as HSE06's, so whatever rests on them is rough. Spin–orbit coupling is left out, and may narrow that gap by up to a few tenths of an eV. Unless it is said below, a deep level stays put while those edges move, so its depth changes by that edge's shift.", "The level (+1/0) is shallow: no deeper state of its electron was found by a search that began in PBEsol, and a hydrogen-like model with a calculated band mass of 0.049 free-electron masses binds it by under 0.01 eV.", "At a charge of +1, one Hg atom nearby moves 1.6 Å towards the site, and then has 3 In at 3.13 to 3.61 Å and 3 Se at 3.26 to 3.41 Å.", "At a charge of +3 it or the atoms near it can rearrange, but the best such structure that was found misses being stable by 0.24 eV where it comes nearest: its nearest Hg (at first 2.56 Å away) moves about 0.9 Å outwards, and its 3 nearest In (at first 2.63 Å away) move about 0.55 Å outwards.", "These energies put the crystal 10 meV per atom above its competing phases of other formulas, which is within the functional's error, so it is taken as level with them, which narrows the chemical potentials' range or fixes them.", "With the Fermi level at the valence-band top, Se on As's site and a distant vacancy of Se together cost 1.1 eV less, so there this vacancy may turn into such a pair.", "With the Fermi level at the valence-band top, the formation energy is 2.60 eV at a charge of −1, 4.07 eV at −2 and 5.07 eV at −3. By these runs those charges are never stable, and in a larger cell the defect may not keep them.", "With so narrow a gap in r²SCAN the bands are far from parabolic, so the band mass is rough, and so is a shallow level's depth. Only the nearest neighbours are listed, so longer bonds may be left out.", "The remaining notes are on the crystal's structure and ground state.", "The ground state's bands, in r²SCAN+rVV10, touch or overlap only slightly, and that functional can close a real gap."]}, "run_times": {"this_property": ["Our DFT code, r²SCAN single point, 2 runs (10 atoms): 14 s (49 k-points) and 35 s (361 k-points) on 4 vCPUs (AMD EPYC).", "Our DFT code, r²SCAN single point with band energies, 2 runs (10 atoms, 196 k-points): 16 s (bands at 88 k-points) and 42 s (bands at 280 k-points) on 16 vCPUs (AMD EPYC).", "Our DFT code, r²SCAN single point with band energies (10 atoms, 196 k-points, bands at 3 k-points): 23 s on 4 vCPUs (AMD EPYC).", "Our DFT code, HSE06 single point (10 atoms, 64 k-points): 71 s on 16 vCPUs (AMD EPYC).", "Our DFT code, HSE06 single point with band energies, 2 runs (10 atoms, 64 k-points, bands at 3 k-points): 86 s to 1.9 min each on 16 vCPUs (AMD EPYC).", "Our DFT code, r²SCAN single point with band energies (10 atoms, 100 k-points, bands at 4 k-points): 10 s on 4 vCPUs (AMD EPYC).", "Our DFT code, r²SCAN DFPT permittivity and Born charges with their ground state (10 atoms, 25 k-points): 10 min on 4 vCPUs (Intel Xeon Platinum 8488C).", "Our DFT code, r²SCAN DFPT Γ-point phonons with their ground state (10 atoms, 25 k-points): 34 min on 4 vCPUs (AMD EPYC).", "pydefect, finite-size charge corrections, 34 runs: 2 to 6 s each on 4 vCPUs (AMD EPYC), summing to 98 s.", "Its runs, timed or not, include those on the perfect crystal, and any on an element, but not those behind its hull of competing phases."]}}